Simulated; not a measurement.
{"formula": "Au4GaSn2Sb", "space_group": "P2/m", "property": "plasma frequency and Fermi velocity", "method": {"name": "r²SCAN", "program": "The DFT code and BoltzTraP2 26.3.1", "known_error": "In our tests on 28 metals, its plasma frequencies missed the measured ones by 13% in the median and were mostly too high, most of all in the magnets Fe and FeSn, at 1.7 and 2.6 times the measured."}, "notes": ["BoltzTraP2 interpolated the bands from 13734 irreducible k-points. The sums over the Fermi surface are at 300 K, without spin–orbit coupling. The plasma frequency is Drude's, unscreened. All electrons are taken to have one mean free path λ, which isn't calculated. Correlations that make electrons heavier are left out."], "structure": {"cell": {"a": 6.731, "b": 4.148, "c": 6.843, "beta": 112.36}, "sites": [["Au", "2m", 0.241, 0, 0.7559], ["Au", "2n", 0.2303, 0.5, 0.232], ["Ga", "1a", 0, 0, 0], ["Sn", "1f", 0, 0.5, 0.5], ["Sn", "1g", 0.5, 0, 0.5], ["Sb", "1e", 0.5, 0.5, 0]], "relaxed_in": "r²SCAN", "starting_structure": "a calculated one from the Alexandria database"}, "values": {"plasma_frequency_eV": 8.48, "rms_fermi_velocity_1e5_m_per_s": 11.8, "resistivity_times_mean_free_path_1e-16_ohm_m2": 8.57, "lowest_plasma_frequency_eV": 7.99, "highest_plasma_frequency_eV": 8.8, "resistivity_times_mean_free_path_along_best_axis_1e-16_ohm_m2": 7.82, "resistivity_times_mean_free_path_along_worst_axis_1e-16_ohm_m2": 9.68}, "ground_state": {"method": "r²SCAN", "program": "dft", "energy_above_hull_meV_per_atom": 66, "magnetic_order": "none"}, "notes_on_the_results": {"notes": ["The plasma frequency is 8.80 eV at 8° from [101], 8.62 along b and 7.99 at 7° from [10−1], with a root mean square of 8.48. On their own k-mesh, these sums have 0.44 states per eV and atom at the Fermi level.", "The resistivity times λ is 7.82 × 10⁻¹⁶ Ω m² at 9° from [101], 8.42 along b and 9.68 at 8° from [10−1], with a harmonic mean of 8.57."]}, "run_times": {"this_property": ["r²SCAN single point with band energies, 27 runs (8 atoms, 240 k-points): from 12 s (bands at 117 k-points) to 30 s (bands at 1,160 k-points) on 16 vCPUs, summing to 10 min.", "BoltzTraP2, band interpolation and Boltzmann transport, 4 runs (8 atoms): from 13 s (8 bands, 834 irreducible k-points) to 34 s (8 bands, 2,321 irreducible k-points) on 4 vCPUs (AMD EPYC), summing to 80 s.", "BoltzTraP2, band interpolation and Boltzmann transport, 2 runs (8 atoms, 8 bands): 2.1 min (6,648 irreducible k-points) and 12 min (13,734 irreducible k-points) on 32 vCPUs.", "Together these used 10 vCPU-hours."]}}